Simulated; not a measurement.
{"formula": "Bi3(TeO6)(BO3)", "space_group": "P6_3", "property": "the gap in a hybrid made for molecules, with unscreened exchange at long range", "method": {"name": "a long-range corrected hybrid, starting from the crystal as relaxed in r²SCAN", "program": "dft", "settings": {"hybrid": "LC-wPBE"}, "run_in": "LC-ωPBE", "as_run": ["The DFT code calculated the crystal as relaxed in r²SCAN, with no atom moved, in LC-ωPBE, which has no exact exchange at short range and 100% at long range, on PBE."], "in_general": "CAM-B3LYP (Yanai et al., 2004) and LC-ωPBE (Vydrov and Scuseria, 2006) lack a crystal's screening. Spin–orbit coupling and zero-point motion are left out. Allowing for those, in our tests CAM-B3LYP's gaps were 1 to 3 eV too wide in semiconductors and main-group oxides, and LC-ωPBE's 4 to 5, reaching 5 and 7 with partly filled d shells. CAM-B3LYP was within about 1 eV in alkali halides and alkaline-earth fluorides. The DFT code gives the levels and the moments. Our own scripts find the band edges, taking levels between the k-mesh's points from a like hybrid of shorter range.", "caveats": ["Spin–orbit coupling, which is left out, may narrow this gap. In our tests on 266 insulators with bismuth, pooled over methods from PBE and r²SCAN to hybrids and G₀W₀, it took 0.45 eV off the gap in the median, and up to 1.7."]}, "notes": ["The DFT code calculated the crystal as relaxed in r²SCAN, with no atom moved, in LC-ωPBE, which has no exact exchange at short range and 100% at long range, on PBE."], "values": {"band_gap_by_LC-ωPBE_in_eV": 8.95}, "structure": {"cell": {"a": 8.798, "c": 5.87}, "sites": [["Bi", "6c", 0.0491, 0.3466, 0], ["B", "2a", 0, 0, 0.1851], ["Te", "2b", "1/3", "2/3", 0.5275], ["O", "6c", 0.079, 0.1799, 0.6798], ["O", "6c", 0.1249, 0.5842, 0.7161], ["O", "6c", 0.2141, 0.7538, 0.3395]], "relaxed_in": "r²SCAN", "starting_structure": "a measured one from the Crystallography Open Database"}, "notes_on_the_results": {"notes": ["Band gap (LC-ωPBE): 8.95 eV, indirect, from a point near k = (0, 0, 0.16) to Γ. At their nearest, the two edges' k-points lie 0.17 Å⁻¹ apart. The least direct gap is 9.07 eV, at a point near k = (0, 0, 0.1). Spin–orbit coupling, which is left out, may narrow this gap. In our tests on 266 insulators with bismuth, pooled over methods from PBE and r²SCAN to hybrids and G₀W₀, it took 0.45 eV off the gap in the median, and up to 1.7. r²SCAN's own gap is 3.33 eV, and its least direct gap is 3.43 eV. Here k is in the reciprocal axes of the conventional cell."]}, "run_times": {"this_calculation": ["LC-ωPBE single point (28 atoms, 36 k-points): 4.2 min on 16 vCPUs (Intel Xeon).", "The DFT code, double-range-separated hybrid single point with band energies (28 atoms, 36 k-points, bands at 6 k-points): 5.5 min on 16 vCPUs (Intel Xeon).", "Together these used 2.6 vCPU-hours."]}}